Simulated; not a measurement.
{"property": "migration barrier of a dopant or an impurity", "host": "BN", "host_structure": "hexagonal", "guest": "Al", "defect": "interstitial Al", "charge": 1, "unpaired_electrons": 0, "choice_of_charge": "A rough first look in r²SCAN tried the charges +3 and +1. This one was taken as the lowest of those over part of the gap. It needn't be the stable one at a given Fermi level.", "definition": "The highest point of the lowest path that was found on which the guest can travel without end in at least one direction, counted from the defect's lowest form (a form is a relaxed local minimum), at a fixed charge and spin. As for diffusion in equilibrium, the path needn't pass through that form, though a guest that starts there has to get out of it first. The guest may take a host atom's site while that atom stays beside it (within 3.3 Å for the lowest form, unless the path has a lower one, and about 4.7 Å on the way, or 0.3 Å more in the larger cell). It leaves out the energy to form the defect, and any trapping at others.", "method": "Plane-wave PAW DFT in our DFT code, on the host's measured lattice (Wyckoff, Crystal Structures, volume 1, 1963), with the supercell fixed and all atoms free, but for one far atom in each layer, whose two coordinates along the layer were fixed to keep the layers in register. Forms were relaxed from many starts and joined by climbing-image elastic bands, in r²SCAN at 420 eV, in 128 sites with one mean-value k-point. The search then went on from its low forms and hops in 432 sites with the Γ point. In all it took 49 relaxations and 38 bands in r²SCAN. r²SCAN's barrier is from single points on the deciding structures, at 520 eV with one mean-value k-point. HSE06's adds to each of those the change from r²SCAN to HSE06 in the 128-site cell, where both relaxed the forms and the bands. HSE06 had no search of its own. The barrier has no spin polarisation. Single points at 420 eV, with the searches' k-points, then tested the lowest form and the highest saddle against r²SCAN's triplet and, if that lay under 2.5 eV above, against a start with opposite spins. Warnings about magnetism can come from those. A charged cell has a uniform background, and no correction, which would nearly cancel in a barrier. There is no zero-point, thermal, spin–orbit or added dispersion term.", "known_errors": "Against measured barriers of interstitials, r²SCAN missed 13 in covalent semiconductors, mostly silicon, by 0.11 eV on average (at worst 0.75 too low); 5 of H, Li and He in TiO₂, SnO₂ and In₂O₃ by 0.42 eV on average (at worst 1.15 too low); and 10 loosely measured ones, most in nitrides, by 0.43 eV on average (at worst 1.15 too low). HSE06 did about as well. None was of a halogen or in HfO₂, ZrO₂ or Al₂O₃, and a measured barrier can include trapping or be along a harder direction. The search can miss a lower form or path. A second one, with other random starts and twice the effort, moved 3 of 97 barriers by over 0.1 eV. VASP, on the same structures, came within 0.02 eV of 18 r²SCAN barriers of closed-shell defects in hosts with a gap, on average, and 0.11 at worst.", "migration_barrier_eV": {"r2SCAN": 0.17, "HSE06": 0.2}, "r2SCAN_barrier_is_for_travel": "within the (0 0 1) plane", "directions": {"about": "These are r²SCAN's as relaxed, and those by extent count from form A. Directions and planes are in the conventional cell, and stand for their equivalents, which together may span more dimensions than one path does. All but the lowest had a lighter search, and so are upper bounds.", "r2SCAN_barriers_by_extent_of_travel_eV": {"within the (0 0 1) plane": 0.17}}, "path": {"about": "Structures and energies here are r²SCAN's as relaxed, before the final single points, and energies count from form A. A letter stands for all of a form's copies by symmetry, and a hop may be taken either way. Up to five of the lowest forms are listed, with those on the path. Other atoms than those named may lie well off their sites.", "forms": {"A": {"r2SCAN_energy_eV": 0.0, "is": "Al between the sites. Nearest to the guest are 6 N at 2.60 to 2.62 Å and at least 6 B at 2.62 to 2.64 Å."}, "B": {"r2SCAN_energy_eV": 3.49, "is": "Al between the sites, with a displaced B atom 2.1 Å from it. Nearest to the guest are 4 N at 1.73 to 2.12 Å and 1 B at 2.15 Å."}, "C": {"r2SCAN_energy_eV": 3.58, "is": "Al between the sites, with a displaced B atom 3.0 Å from it. Nearest to the guest are 4 N at 1.76 to 2.05 Å."}, "D": {"r2SCAN_energy_eV": 3.62, "is": "Al between the sites, with a displaced B atom 2.3 Å from it. Nearest to the guest are 2 N at 1.74 Å and 2 N at 1.95 to 1.99 Å."}, "E": {"r2SCAN_energy_eV": 4.05, "is": "Al 1.0 Å from a site of B, with a displaced B atom 3.0 Å from it. Nearest to the guest are 3 N at 1.77 to 1.91 Å and 1 N at 2.20 Å."}}, "hops": [{"hop": 1, "between": ["A", "A"], "largest_moves": "Al by 2.5 Å", "r2SCAN_energies_along_it_eV": [0.0, 0.08, 0.17, 0.11, 0.03, 0.0], "is_the_highest": true}], "a_sequence_of_hops_that_repeats": [1], "at_the_highest_saddle": "Nearest to the guest are 2 N at 2.40 to 2.41 Å, 2 B at 2.43 Å, 4 N at 2.86 to 2.87 Å and at least 4 B at 2.87 to 2.89 Å."}, "r2SCAN_as_relaxed_by_sites_in_the_supercell_eV": {"128": 0.18, "432": 0.17, "128, for the larger cell's form and saddle": 0.18}, "structures": {"about": "The cells are the host's measured ones. The atoms are those within 4.5 Å of the guest, in Å from it, as r²SCAN relaxed them. The saddle needn't lie beside the lowest form.", "space_group": "P6_3/mmc (194)", "conventional_cell_ang": [[2.504, 0.0, 0.0], [-1.252, 2.169, 0.0], [0.0, 0.0, 6.661]], "supercell_ang": [[15.024, 0.0, 0.0], [-7.512, 13.011, 0.0], [0.0, 0.0, 19.983]], "lowest_form": ["Al 0.00 0.00 0.00", "N 1.23 -0.73 2.18", "N 1.24 0.73 -2.18", "N -0.02 1.45 2.17", "N -0.02 -1.45 -2.18", "N -1.28 -0.73 2.17", "B 1.25 0.74 2.19", "N -1.28 0.73 -2.17", "B 1.25 -0.73 -2.19", "B -0.02 -1.47 2.18", "B -0.02 1.47 -2.19", "B -1.29 0.74 2.18", "B -1.29 -0.73 -2.18", "N 2.48 1.45 1.99", "B 2.49 -1.45 1.98", "N 2.49 -1.45 -1.99", "B 2.50 1.45 -1.98", "N -0.02 -2.89 1.99", "N -0.02 2.89 -1.99", "B -0.02 2.91 1.97", "B -0.02 -2.90 -1.98", "N -2.53 -1.45 -1.99", "N -2.53 1.45 1.99", "B -2.54 -1.45 1.97", "B -2.54 1.45 -1.98", "N 3.73 -0.72 1.86", "N 3.73 0.72 -1.86", "N 2.48 -2.89 1.86", "N 2.48 2.89 -1.86", "B 3.74 0.72 1.87", "N 1.23 3.61 1.86", "B 3.74 -0.72 -1.88", "N 1.23 -3.61 -1.86", "B 2.48 2.90 1.87", "B 2.49 -2.89 -1.88", "B 1.23 -3.62 1.87", "N -1.27 -3.61 -1.86", "N -1.27 3.61 1.86", "B 1.23 3.62 -1.88", "N -2.53 -2.89 1.86", "N -2.52 2.89 -1.86", "B -1.28 -3.62 1.87", "N -3.78 -0.72 1.86", "N -3.77 0.72 -1.86", "B -1.28 3.62 -1.87", "B -2.53 -2.89 -1.87", "B -2.53 2.90 1.87", "B -3.78 -0.72 -1.87", "B -3.78 0.72 1.87"], "highest_saddle": ["Al 0.00 0.00 0.00", "N -0.62 0.36 2.30", "N 0.64 -0.37 -2.30", "B -0.63 0.36 -2.32", "B 0.66 -0.38 2.31", "N -1.87 -0.37 -2.14", "N -0.61 1.80 -2.14", "B -1.89 -0.37 2.13", "B -0.62 1.82 2.13", "N 0.64 -1.82 2.13", "N 1.89 0.35 2.13", "B 0.65 -1.84 -2.13", "B 1.91 0.36 -2.13", "N -1.87 -1.81 2.00", "N 0.64 2.52 2.00", "N -0.61 -2.54 -2.01", "N 1.89 1.80 -2.01", "B -1.87 -1.82 -2.02", "B 0.64 2.53 -2.02", "B -0.62 -2.55 2.01", "B 1.90 1.81 2.01", "N -3.12 0.35 1.95", "N -1.86 2.52 1.95", "B -3.13 0.36 -1.95", "B -1.87 2.53 -1.95", "N 1.89 -2.54 -1.95", "N 3.14 -0.37 -1.95", "B 1.90 -2.54 1.95", "B 3.15 -0.37 1.95", "N -3.11 1.80 -1.89", "B -3.12 1.80 1.90", "N 3.14 -1.81 1.88", "B 3.15 -1.82 -1.90", "N -3.11 -2.53 -1.84", "N 0.64 3.96 -1.84", "N -0.61 -3.98 1.84", "N 3.14 2.52 1.84", "B -3.12 -2.54 1.84", "B 0.64 3.97 1.84", "B -0.61 -3.99 -1.84", "B 3.15 2.52 -1.84"]}, "warnings_in_any_run_including_those_set_aside": {"cutoff_below_recommended": "The cutoff of 420 eV is below the recommended 500 eV.", "neb_end_point": "The last end point has a residual force of 0.0631 eV/Å, so the barrier from this end point is underestimated.", "lost_moment": "An atom or the cell lost its initial magnetic moment."}, "run_times": ["a first look at one charge, with several r²SCAN relaxations side by side, in our DFT code (129 atoms): 115 s on 16 vCPUs (AMD EPYC).", "a stretch of the search, which is many r²SCAN relaxations and elastic bands, in our DFT code, 2 runs (129 to 433 atoms): 3,817 to 4,853 s each on 16 vCPUs (AMD EPYC).", "r²SCAN single point, in our DFT code, 2 runs (129 atoms): 23 to 45 s each on 16 vCPUs (AMD EPYC).", "r²SCAN single point, at the higher cutoff and on the finer mesh, in our DFT code, 2 runs (433 atoms): 95 to 105 s each on 16 vCPUs (AMD EPYC).", "relaxations in r²SCAN and then in HSE06, in our DFT code (129 atoms): 49 s on 16 vCPUs (AMD EPYC).", "elastic bands in r²SCAN and then in HSE06, with their ends' relaxations, in our DFT code (129 atoms): 375 s on 16 vCPUs (Intel Xeon).", "HSE06 single point, in our DFT code (129 atoms): 48 s on 16 vCPUs (AMD EPYC).", "r²SCAN single points that test a closed shell against spin-polarised states, in our DFT code (433 atoms): 527 s on 16 vCPUs (AMD EPYC).", "r²SCAN and HSE06 single points that test a closed shell against spin-polarised states, in our DFT code, 2 runs (129 atoms): 300 to 333 s each on 16 vCPUs (AMD EPYC)."]}